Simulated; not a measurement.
{"formula": "Rh2Te2IBr", "space_group": "Cm", "property": "orbital make-up of the electronic states", "method": {"name": "r²SCAN+rVV10, with Löwdin's projections of the states", "program": "our DFT code", "known_error": "In our tests on 61 crystals, our DFT code and VASP agreed within 0.05 eV on a centre and 1 point on a share nine times in ten, but another choice of orbitals often changes a share by 10 to 60% of itself, and typically moves a centre by 0.1 eV, or by 0.3 for an early metal's d and 0.7 for a metal's p."}, "notes": ["Our DFT code projects the states on free atoms' orbitals, made orthogonal by Löwdin's method, and our own script averages over energy, so counts and shares are approximate.", "A shell's centre is the mean energy of the middle 80% of its filled states, over all its element's atoms, and its marks are the means around their 10% and 90% points. Its count includes its share of the bonds, so a formally empty shell has one too.", "The shares of the highest filled and the lowest empty state are means over any states that are degenerate with them. Those within 0.3 eV can differ, since a flatter band nearby can outweigh that state.", "The rest of the states lies in shells that aren't named, such as most elements' outer s, or in no orbital, as between the atoms. Most metals' empty p shells aren't projected on, so their neighbours' counts and shares take in part of that weight.", "These states are calculated without spin–orbit coupling, which would split Br 4p, I 5p and Te 5p.", "The remaining notes are on the crystal's structure and ground state.", "With spin–orbit coupling a gap in r²SCAN+rVV10 is usually too narrow, so it needn't be nearer the real one than the gap without."], "caution": "The crystal's structure or ground state is in some doubt; see the notes after the results.", "structure": {"cell": {"a": 14.212, "b": 3.803, "c": 6.88, "beta": 121.04}, "sites": [["Rh", "2a", 0, 0, 0], ["Rh", "2a", 0.5003, 0, 0.4924], ["Te", "2a", 0.1064, 0, 0.4357], ["Te", "2a", 0.3904, 0, 0.051], ["I", "2a", 0.6288, 0, 0.9579], ["Br", "2a", 0.8819, 0, 0.5456]], "relaxed_in": "r²SCAN+rVV10", "starting_structure": "a calculated one from the Open Quantum Materials Database"}, "values": {"filled_shells": {"Rh 4d": {"electrons_per_atom": 8.3, "centre_eV": -2.4, "lower_mark_eV": -4.7, "upper_mark_eV": -0.9}, "Te 5s": {"electrons_per_atom": 1.8, "centre_eV": -11.5, "lower_mark_eV": -12.4, "upper_mark_eV": -7.9}, "Te 5p": {"electrons_per_atom": 3.9, "centre_eV": -3.26, "lower_mark_eV": -5.3, "upper_mark_eV": -0.9}, "I 5p": {"electrons_per_atom": 5.1, "centre_eV": -3.42, "lower_mark_eV": -5.3, "upper_mark_eV": -0.8}, "Br 4p": {"electrons_per_atom": 5.4, "centre_eV": -3.71, "lower_mark_eV": -5.2, "upper_mark_eV": -1.2}}, "shares_within_0.3_eV_of_the_valence_band_top_percent": {"Rh 4d": 42, "Te 5p": 27, "I 5p": 18, "Br 4p": 8, "Te 5s": 2, "the rest": 2}, "shares_within_0.3_eV_of_the_conduction_band_bottom_percent": {"Rh 4d": 48, "Te 5p": 34, "I 5p": 6, "Br 4p": 5, "Te 5s": 2, "the rest": 6}, "shares_of_the_highest_filled_state_percent": {"Rh 4d": 39, "Te 5p": 38, "I 5p": 20, "Te 5s": 1, "the rest": 1}, "shares_of_the_lowest_empty_state_percent": {"Rh 4d": 54, "Te 5p": 31, "I 5p": 4, "Br 4p": 3, "Te 5s": 3, "the rest": 6}}, "ground_state": {"method": "r²SCAN+rVV10", "program": "our DFT code", "energy_above_hull_meV_per_atom": 9, "magnetic_order": "none"}, "notes_on_the_results": {"notes": ["Energies are from the valence-band top, and states are counted down to −12 eV, or −17 for Te 5s, Te 5p, I 5p and Br 4p. A shell may have gaps between its marks, so its centre is a mean and needn't be a level. Weight in a distant band can pull a mark far out, and the centre too.", "The remaining notes are on the crystal's structure and ground state.", "In our tests on compounds of Rh, Ir, Pd, Pt or Au with oxygen or a halogen, so narrow a gap in r²SCAN+rVV10 was typically 45 to 65% narrower than HSE06's, which may itself be too wide."]}, "run_times": {"this_property": ["Our DFT code, r²SCAN+rVV10 single point with density of states (6 atoms, 320 k-points, 2,025-point k-mesh for the density of states): 77 s on 16 vCPUs (Intel Xeon)."]}}